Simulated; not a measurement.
{"formula": "ScZn4Al", "space_group": "C2/m", "property": "plasma frequency and Fermi velocity", "method": {"name": "r²SCAN", "program": "The DFT code and BoltzTraP2 26.3.1", "known_error": "In our tests on 28 metals, its plasma frequencies missed the measured ones by 13% in the median and were mostly too high, most of all in the magnets Fe and FeSn, at 1.7 and 2.6 times the measured."}, "notes": ["BoltzTraP2 interpolated the bands from 608 irreducible k-points. The sums over the Fermi surface are at 300 K, without spin–orbit coupling. The plasma frequency is Drude's, unscreened. All electrons are taken to have one mean free path λ, which isn't calculated. Correlations that make electrons heavier are left out."], "structure": {"cell": {"a": 4.365, "b": 7.47, "c": 5.848, "beta": 95.15}, "sites": [["Sc", "2a", 0, 0, 0], ["Zn", "8j", 0.0301, 0.3321, 0.2474], ["Al", "2c", 0, 0, 0.5]], "relaxed_in": "r²SCAN", "starting_structure": "a calculated one from the Alexandria database"}, "values": {"plasma_frequency_eV": 5.85, "rms_fermi_velocity_1e5_m_per_s": 8.5, "resistivity_times_mean_free_path_1e-16_ohm_m2": 12.6, "lowest_plasma_frequency_eV": 5.25, "highest_plasma_frequency_eV": 6.9, "resistivity_times_mean_free_path_along_best_axis_1e-16_ohm_m2": 10.1, "resistivity_times_mean_free_path_along_worst_axis_1e-16_ohm_m2": 14.6}, "ground_state": {"method": "r²SCAN", "program": "dft", "energy_above_hull_meV_per_atom": 45, "magnetic_order": "none"}, "notes_on_the_results": {"notes": ["The plasma frequency is 6.90 eV at 5° from c, 5.26 along b and 5.25 at 5° from the normal to the bc plane, with a root mean square of 5.85. On their own k-mesh, these sums have 0.29 states per eV and atom at the Fermi level.", "The resistivity times λ is 10.1 × 10⁻¹⁶ Ω m² at 7° from c, 14.4 along b and 14.6 at 7° from the normal to the bc plane, with a harmonic mean of 12.6."]}, "run_times": {"this_property": ["r²SCAN single point with band energies (6 atoms, 486 k-points, bands at 222 k-points): 15 s on 4 vCPUs (AMD EPYC).", "r²SCAN single point with band energies, 2 runs (6 atoms, 486 k-points): 9 s (bands at 608 k-points) and 9 s (bands at 320 k-points) on 16 vCPUs (AMD EPYC).", "BoltzTraP2, band interpolation and Boltzmann transport, 2 runs (6 atoms, 5 bands): 11 s (222 irreducible k-points) and 12 s (608 irreducible k-points) on 4 vCPUs (Intel Xeon).", "Together these used 7.3 vCPU-minutes."]}}